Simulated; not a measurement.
{"formula": "Mg3(BO3)2", "space_group": "Pnnm", "property": "point defect", "of": {"defect": "Si on B's site"}, "method": {"name": "r²SCAN supercell at one k-point, searched from several starting structures in PBEsol, corrected for its size, and set against HSE06's band edges", "program": "VASP 6.6.1, with our DFT code for the band edges and the permittivity, and pydefect 0.10.1 for the correction"}, "notes": ["Charges from +1 to −1 were calculated, in a supercell of 88 atoms whose images lie 10.0 Å apart. There, at one mean-value k-point, away from Γ, VASP relaxed eleven defect structures with PBEsol, and then, with r²SCAN, the best at each charge that the defect held. A relaxation stops, often at its first step in the second functional, once it is predicted to gain under 4 meV more in the first or 8 meV in the second, and that gain is counted. One that runs out of steps may have up to 50 meV left. The size correction (after Kumagai and Oba) uses a static permittivity of 7.0 to 7.4 by axis.", "The remaining notes are on the crystal's structure and ground state.", "The gap in r²SCAN is typically 20 to 30% too narrow, by our tests."], "caution": "Some of these results are doubtful; see the notes after them.", "structure": {"cell": {"a": 4.499, "b": 5.39, "c": 8.411}, "sites": [["Mg", "2a", 0, 0, 0], ["Mg", "4f", 0, 0.5, 0.1867], ["B", "4g", 0.4539, 0.2555, 0], ["O", "4g", 0.2508, 0.6793, 0], ["O", "8h", 0.2019, 0.7044, 0.3609]], "relaxed_in": "r²SCAN", "starting_structure": "a measured one from the Crystallography Open Database"}, "values": {"host_band_gap_eV": 7.27, "stable_charges": [1, -1], "transition_levels": [{"charges": "+1/-1", "above_valence_band_eV": 5.3, "below_conduction_band_eV": 1.96}], "formation_energy_with_fermi_level_at_valence_band_top_eV": {"+1": -2.76, "0": 2.77, "-1": 7.84}, "formation_energy_with_fermi_level_in_mid_gap_eV": 0.87, "growth_for_these_energies": {"favours_the_defect": "most", "chemical_potentials_from_elements_at_0_K_eV": {"Si": -0.57, "B": -0.12}, "in_equilibrium_with": ["solid MgO from the Materials Project", "solid B₆O from the Materials Project", "solid Mg₂SiO₄ from the Materials Project"]}, "capture_of_a_carrier": {"charge_before": -1, "captures": "hole", "zero_phonon_line_eV": 5.07, "relaxation_energy_eV": 2.06, "mean_phonon_energy_meV": 89, "huang_rhys_factor": null, "classical_barrier_to_nonradiative_capture_eV": 1.1, "emission_peak_if_radiative_eV": 3.01, "emission_width_at_300_K_eV": 1.04}}, "ground_state": {"method": "r²SCAN", "program": "our DFT code", "energy_above_hull_meV_per_atom": 0, "magnetic_order": "none"}, "notes_on_the_results": {"notes": ["Aligned by the mean electrostatic potential, HSE06's valence-band top lies 0.90 eV below r²SCAN's, and its conduction-band bottom 0.19 eV above r²SCAN's, whose gap is 6.18 eV with the supercell's settings. Unless it is said below, a deep level stays put while those edges move, so its depth changes by that edge's shift.", "The level (+1/−1) takes more than one electron at once (negative U), and there the charge 0 lies 0.23 eV higher.", "At a charge of +1, it has 4 O at 1.59 to 1.70 Å, where B had 3 O at 1.39 Å, and lies 0.4 Å off the site. At a charge of −1, it has 3 O at 1.63 Å, where B had 3 O at 1.39 Å, and lies 0.4 Å off the site.", "At a charge of −1 the defect can capture a hole from the valence-band top, which frees 5.07 eV. The atoms then move, by 5.4 amu^½ Å in mass-weighted distance, and give 2.06 eV to phonons, so the emission peaks at 3.01 eV. Of that relaxation, 0.44 eV is the correction for the cell's size, mostly for the ions' polarisation beyond it. The motion and its forces are only those within the cell. By the forces that set off that motion, the phonons' mean energy is 89 meV, and so the Huang–Rhys factor is 23. That makes the band 1.01 eV wide at half its height in the cold, and 1.04 eV at 300 K. The two states' parabolas cross 1.1 eV up, which is the classical barrier to capture without light. Any error in HSE06's gap passes into these energies. This capture is at the level (0/−1), 5.07 eV above the valence-band top and 2.19 eV below the conduction-band bottom. That isn't among the levels above, since the state at a charge of 0 misses being stable by 0.23 eV where it comes nearest. In that state, with one unpaired electron and 36% of the atoms' spin on one B, it has 4 O at 1.59 to 1.69 Å, where B had 3 O at 1.39 Å, and lies 0.4 Å off the site. Stiff modes rule the phonons' mean energy, and far softer ones the atoms' motion, so that Huang–Rhys factor can't be trusted. The hole is taken from its band's edge, though by this method it first traps itself in this crystal, by 0.85 eV, which would lower the zero-phonon line by as much. In our tests in GaN, this method's emission peaks were 0.15 to 0.9 eV too low.", "O₂ is taken as no richer than at 1000 K and 1 bar, and all else is at 0 K. With the Fermi level less than 2.76 eV above the valence-band top its energy is below zero, so it would form until it had pushed the Fermi level back. The supercell's shape and volume were held, and the strain around this Si reaches its images, so the formation energies may be too high or too low.", "Only the nearest neighbours are listed, so longer bonds may be left out. HSE06 often makes so wide a gap too narrow, by a few tenths of an eV or, in the widest, by over 2 eV, so levels may lie further from one edge or both than is given, and one just inside the true gap may be missed. The edges' error also passes into the formation energies of charged states, and of those with a shallow or localised carrier."], "on_the_method": {"known_error": "Twenty donors' levels were 0.15 eV from measured ones on average, but the seven deeper than 0.1 eV were 0.4 off and the worst 1.4; formation energies were 0.5 eV off for Schottky and Frenkel pairs, nearly all in halides, and a like calculation of neutral oxygen vacancies was 0.8 eV off."}}, "run_times": {"this_property": ["Our DFT code, r²SCAN single point (22 atoms, 48 k-points): 7 s on 4 vCPUs (AMD EPYC).", "Our DFT code, HSE06 single point with band energies (22 atoms, 32 k-points, bands at 1 k-point): 38 s on 16 vCPUs (AMD EPYC).", "Our DFT code, r²SCAN single point with band energies (22 atoms, 108 k-points, bands at 4 k-points): 11 s on 4 vCPUs (AMD EPYC).", "Our DFT code, r²SCAN DFPT Γ-point phonons, permittivity and Born charges with their ground state (22 atoms, 48 k-points, further k-points of its own for the field's response): 25 s on 16 vCPUs (AMD EPYC).", "pydefect, finite-size charge corrections, 11 runs: 2 to 4 s each on 4 vCPUs (AMD EPYC), summing to 30 s.", "Its runs, timed or not, include those on the perfect crystal, and any on an element, but not those behind its hull of competing phases."]}}